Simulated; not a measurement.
{"formula": "Ba3Sr(C2O4)4", "space_group": "P1", "property": "band gap under pressure", "method": {"name": "r²SCAN, from cells of slightly less and more volume with the shape and atoms relaxed, at 0 K", "program": "dft", "known_error": "In our tests of r²SCAN on nine mostly stiff crystals without moments, the gap's dE/d ln V was on average 1.0 eV from the measured one and its dE/dP 7 meV per GPa, though a soft crystal's error per GPa can be many times that."}, "notes": ["The remaining notes are on the crystal's structure and ground state.", "The gap in r²SCAN is typically 20 to 30% too narrow, by our tests."], "caution": "Some of these results are doubtful; see the notes after them.", "values": {"gap_slope_with_pressure_meV_per_GPa": 0.0, "gap_slope_with_log_volume_eV": 0.0, "least_direct_gap_slope_with_log_volume_eV": null, "hydrostatic_bulk_modulus_GPa": 42.4}, "structure": {"cell": {"a": 6.223, "b": 6.96, "c": 10.628, "alpha": 108.88, "beta": 91.35, "gamma": 107.7}, "sites": [["Ba", "1a", 0, 0, 0], ["Ba", "1a", 0.1799, 0.4927, 0.6781], ["Ba", "1a", 0.6821, 0.5054, 0.185], ["Sr", "1a", 0.5057, 0.9982, 0.5067], ["C", "1a", 0.2072, 0.2401, 0.3437], ["C", "1a", 0.2861, 0.7612, 0.1603], ["C", "1a", 0.4074, 0.7582, 0.0325], ["C", "1a", 0.464, 0.2365, 0.8362], ["C", "1a", 0.7194, 0.2521, 0.8383], ["C", "1a", 0.7753, 0.7434, 0.6468], ["C", "1a", 0.9134, 0.768, 0.5286], ["C", "1a", 0.9523, 0.2337, 0.3415], ["O", "1a", 0.088, 0.7693, 0.1547], ["O", "1a", 0.107, 0.748, 0.5318], ["O", "1a", 0.2957, 0.2453, 0.2396], ["O", "1a", 0.3029, 0.7788, 0.9377], ["O", "1a", 0.3027, 0.2411, 0.4494], ["O", "1a", 0.359, 0.2018, 0.7244], ["O", "1a", 0.3836, 0.2604, 0.9451], ["O", "1a", 0.3972, 0.7544, 0.2581], ["O", "1a", 0.5788, 0.7562, 0.6386], ["O", "1a", 0.5993, 0.7351, 0.0334], ["O", "1a", 0.7966, 0.224, 0.7282], ["O", "1a", 0.8148, 0.8035, 0.4383], ["O", "1a", 0.8282, 0.2907, 0.9496], ["O", "1a", 0.8533, 0.2123, 0.231], ["O", "1a", 0.8673, 0.2525, 0.4488], ["O", "1a", 0.8698, 0.7125, 0.7407]], "relaxed_in": "r²SCAN", "starting_structure": "a calculated one from the Alexandria database"}, "ground_state": {"method": "r²SCAN", "program": "dft", "energy_above_hull_meV_per_atom": 85, "band_gap_eV": 3.73, "magnetic_order": "none"}, "notes_on_the_results": {"notes": ["With 2% less and more volume (steps of 0.02 in ln V), and the shape and atoms relaxed, the pressure changes by +0.87 and −0.83 GPa, which is a bulk modulus of 42.4 GPa. Each 1% of volume changes a by 0.16%, b by 0.53% and c by 0.26%, and the angles too.", "The r²SCAN gap changes by 0 meV when squeezed and by 0 meV when stretched, so dE/d ln V is 0.00 eV and dE/dP is 0.0 meV per GPa.", "The least direct gap is given no slope, since the cell folds the bands of a smaller one.", "A slope of under 1 eV in the volume is within the method's error, so even its sign is unsure."]}, "run_times": {"this_property": ["r²SCAN relaxation in a fixed cell, 11 runs (28 atoms, 90 k-points): from 47 s (3 steps) to 2.3 min (6 steps) on 16 vCPUs (Intel Xeon), summing to 17 min.", "r²SCAN single point with band energies, 3 runs (28 atoms, 24 k-points): from 37 s (bands at 44 k-points) to 45 s (bands at 80 k-points) on 16 vCPUs (Intel Xeon), summing to 2.1 min.", "Together these used 5.1 vCPU-hours."]}}